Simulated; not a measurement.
{"formula": "WMoSe4", "space_group": "P-6m2", "property": "point defect", "of": {"defect": "Nb on W's site"}, "method": {"name": "r²SCAN+rVV10 supercell at one k-point, searched from several starting structures in PBEsol, corrected for its size, and set against HSE06's band edges", "program": "VASP 6.6.1, with our DFT code for the band edges and the permittivity, and pydefect 0.10.1 for the correction", "known_error": "Twenty-four acceptors' levels were 0.26 eV from measured ones on average, and mostly too deep; formation energies were 0.5 eV off for Schottky and Frenkel pairs, nearly all in halides, and a like calculation of neutral oxygen vacancies was 0.8 eV off."}, "notes": ["Charges from +1 to −1 were calculated, in a supercell of 54 atoms whose images lie 9.9 Å apart. There, at one mean-value k-point, away from Γ, VASP relaxed eight defect structures with PBEsol, and then, with r²SCAN+rVV10, the best at each charge that the defect held. A relaxation stops, often at its first step in the second functional, once it is predicted to gain under 4 meV more in the first or 8 meV in the second, and that gain is counted. One that runs out of steps may have up to 50 meV left. The size correction (after Kumagai and Oba) uses a static permittivity of 6.6 to 15.5 by axis.", "Where Nb has a partly filled d or f shell, its levels are less sure, since r²SCAN misplaces such a shell.", "Only the nearest neighbours are listed, so longer bonds may be left out."], "caution": "The crystal's structure or ground state is in some doubt; see the notes after the results.", "values": {"host_band_gap_eV": 1.42, "stable_charges": [0, -1], "transition_levels": [{"charges": "0/-1", "above_valence_band_eV": 0.09, "below_conduction_band_eV": 1.33, "kind": "shallow acceptor"}], "formation_energy_with_fermi_level_at_valence_band_top_eV": {"0": 0.38, "-1": 0.47}, "formation_energy_with_fermi_level_in_mid_gap_eV": -0.24, "growth_for_these_energies": {"favours_the_defect": "most", "chemical_potentials_from_elements_at_0_K_eV": {"Nb": -2.67, "W": -1.5}, "in_equilibrium_with": ["solid MoSe₂ from the Materials Project", "solid NbSe₂ from the Materials Project"]}}, "structure": {"cell": {"a": 3.305, "c": 13.125}, "sites": [["W", "1a", 0, 0, 0], ["Mo", "1d", "1/3", "2/3", 0.5], ["Se", "2h", "1/3", "2/3", 0.1267], ["Se", "2i", "2/3", "1/3", 0.3737]], "relaxed_in": "r²SCAN+rVV10", "starting_structure": "a calculated one from the Open Quantum Materials Database"}, "ground_state": {"method": "r²SCAN+rVV10", "program": "our DFT code", "energy_above_hull_meV_per_atom": 3, "magnetic_order": "none"}, "notes_on_the_results": {"notes": ["Aligned by the mean electrostatic potential, HSE06's valence-band top lies 0.20 eV below r²SCAN+rVV10's, and its conduction-band bottom 0.19 eV above r²SCAN+rVV10's, whose gap is 1.03 eV with the supercell's settings. These values leave out spin–orbit coupling, which narrows the ground state's gap by 0.07 eV. Unless it is said below, a deep level stays put while those edges move, so its depth changes by that edge's shift.", "The level (0/−1) is shallow: no deeper state of its hole was found by a search that began in PBEsol, and a hydrogen-like model with a calculated band mass of 0.91 free-electron masses binds it by roughly 0.09 eV.", "At a charge of −1, it has 6 Se at 2.57 Å, where W had 6 Se at 2.53 Å.", "These energies put the crystal 3 meV per atom above its competing phases of other formulas, which is within the functional's error, so it is taken as level with them, which narrows the chemical potentials' range or fixes them.", "With the Fermi level less than 0.95 eV below the conduction-band bottom its energy is below zero, so it would form until it had pushed the Fermi level back.", "The remaining notes are on the crystal's structure and ground state.", "The crystal's relaxation began in space group Amm2 with 6 atoms in the primitive cell, and ended within 0.03 Å of the higher symmetry of space group P-6m2.", "At its size, the gap in r²SCAN+rVV10 is typically 20 to 40% too narrow, by our tests, and can be under half the real one."]}, "run_times": {"this_property": ["Our DFT code, r²SCAN single point, 2 runs (6 atoms): 6 s (96 k-points) and 13 s (363 k-points) on 4 vCPUs (AMD EPYC).", "Our DFT code, r²SCAN single point with band energies, 4 runs (6 atoms): from 12 s (96 k-points, bands at 131 k-points) to 16 s (96 k-points, bands at 56 k-points) on 4 vCPUs (AMD EPYC), summing to 55 s.", "Our DFT code, HSE06 single point with band energies (6 atoms, 128 k-points, bands at 4 k-points): 72 s on 16 vCPUs (AMD EPYC).", "Our DFT code, r²SCAN DFPT Γ-point phonons, permittivity and Born charges with their ground state (6 atoms, 200 k-points, further k-points of its own for the field's response): 44 s on 16 vCPUs (AMD EPYC).", "pydefect, finite-size charge corrections, 7 runs: 2 to 3 s each on 4 vCPUs (Intel Xeon), summing to 15 s.", "Its runs, timed or not, include those on the perfect crystal, and any on an element, but not those behind its hull of competing phases."]}}